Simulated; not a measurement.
{"formula": "Ag5BS4", "space_group": "Pmmn", "property": "electric field gradients and quadrupole couplings", "method": {"name": "r²SCAN", "program": "dft", "known_error": "In our tests on 74 crystals, 83 quadrupole couplings of various elements lay typically 10% from the measured ones, and within 25% four times in five, though small ones can be far off."}, "notes": ["The gradients are for atoms at rest. Vzz is the tensor's principal value of largest size. A coupling is the size of eQVzz/h, for the isotope's tabulated quadrupole moment Q (Stone, IAEA, INDC(NDS)-0833, 2021). A site's number counts its element's sites in the structure's order.", "The remaining notes are on the crystal's structure and ground state.", "r²SCAN puts Cu's and Ag's filled d levels too high, so such a compound's gap is typically 0.6 to 1.1 eV too narrow, and can close."], "caution": "Some of these results are doubtful; see the notes after them.", "values": {"sites": {"Ag1": {"Vzz_1e21_V_per_m2": 8.32, "asymmetry": 0.75}, "Ag2": {"Vzz_1e21_V_per_m2": 11.7, "asymmetry": 0.63}, "B": {"Vzz_1e21_V_per_m2": -0.17, "asymmetry": 0.23, "Vzz_axis": "along b", "isotope": "11B", "quadrupole_coupling_size_MHz": 0.165, "highest_NQR_line_MHz": 0.083}, "S1": {"Vzz_1e21_V_per_m2": 8.52, "asymmetry": 1.0, "isotope": "33S", "quadrupole_coupling_size_MHz": 14.3, "highest_NQR_line_MHz": 8.24}, "S2": {"Vzz_1e21_V_per_m2": 8.13, "asymmetry": 0.01, "isotope": "33S", "quadrupole_coupling_size_MHz": 13.6, "highest_NQR_line_MHz": 6.82}}}, "structure": {"origin_choice": 2, "cell": {"a": 7.204, "b": 9.196, "c": 5.579}, "sites": [["Ag", "2a", 0.25, 0.25, 0.0794], ["Ag", "8g", 0.0472, 0.0813, 0.7173], ["B", "2b", 0.25, 0.75, 0.7939], ["S", "4e", 0.25, 0.578, 0.9928], ["S", "4f", 0.5167, 0.25, 0.3828]], "relaxed_in": "r²SCAN", "starting_structure": "a calculated one from the Alexandria database"}, "ground_state": {"method": "r²SCAN", "program": "dft", "energy_above_hull_meV_per_atom": 26, "magnetic_order": "none"}, "notes_on_the_results": {"notes": ["By Löwdin's projections, B's p orbital along the axis of Vzz holds 0.77 electrons, and the two across it 0.76 each on average. These counts move charge from anions to cations, so they compare only between sites with like neighbours, and to about 0.03 electron. In our tests an imbalance of under 0.2 electron followed the gradient poorly.", "At Ag1, Ag2, S1 and S2, a coarser mesh of k-points may change the gradient by up to a quarter, or by 0.04 × 10²¹ V/m² where it is small.", "Where the asymmetry is near 1, Vzz's sign and axis say little."]}, "run_times": {"this_property": ["r²SCAN single point with electric field gradients, 2 runs (20 atoms): 14 s (240 k-points) and 22 s (480 k-points) on 16 vCPUs (AMD EPYC).", "r²SCAN single point (20 atoms, 240 k-points): 21 s on 16 vCPUs (AMD EPYC).", "Together these used 15 vCPU-minutes."]}}